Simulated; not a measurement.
{"series": "Ions by the loss of X from Zr(NH2)X, in the gas", "what_changes": "the ligand X", "about": "These values are gathered from the members' own records, and the series may have further members that aren't given here. A pair of members is compared in the methods that have both. The methods disagree on it if two put it in opposite orders, each by more than any stated margin, and it's otherwise too close to tell if one is within that margin. Signs are counted likewise. A percentage is null where the mean size is within the margin. Agreement between methods doesn't show that they're right.", "quantities": [{"quantity": "the threshold at 0 K of dissociative attachment, with the electron on what is lost, in eV", "methods_and_checks": ["A threshold is the least energy that an electron has to bring for the parts at rest, with no barrier or resonance calculated, and a negative one means that the step gives out energy. Single points in PySCF, in a triple-zeta basis with diffuse functions (quadruple zeta for CCSD(T)), on ωB97X-D3(BJ) structures, with a shared spin–orbit shift and, unless the value is vertical, zero-point energy. A member may never have been made. Each ion has the lowest form that any start reached. Other isomers weren't searched for, and may lie lower. Thresholds of attachment aren't checked against measurements."], "members": [{"member": "e⁻ + ZrCp(NH2) → Zr(NH2) + Cp⁻ (X = Cp)", "note": "The methods disagree on the spin of Zr(NH2): the quartet is lower in PBE0-D3(BJ) and r²SCAN-D4, by up to 0.06 eV. The relaxed Zr(NH2) is taken as the doublet in every method. In the reference determinant of B2GP-PLYP-D3(BJ), Zr(NH2) is a mixture of spins (⟨S²⟩ is 0.93, against 0.75 for a pure doublet), which makes B2GP-PLYP-D3(BJ) less sure.", "ωB97M-V": 2.66, "PBE0-D3(BJ)": 2.93, "r²SCAN-D4": 2.87, "B2GP-PLYP-D3(BJ)": 2.86, "CCSD(T)": 2.69}, {"member": "e⁻ + ZrF(NH2) → Zr(NH2) + F⁻ (X = F)", "note": "The methods disagree on the spin of Zr(NH2): the quartet is lower in PBE0-D3(BJ) and r²SCAN-D4, by up to 0.06 eV. The relaxed Zr(NH2) is taken as the doublet in every method. The singlet of ZrF(NH2) lies too close to its triplet to be sure of its spin. Its own record has more doubts.", "ωB97M-V": 3.25, "PBE0-D3(BJ)": 3.5, "r²SCAN-D4": 3.58, "B2GP-PLYP-D3(BJ)": 3.32, "CCSD(T)": 3.2}, {"member": "e⁻ + ZrCl(NH2) → Zr(NH2) + Cl⁻ (X = Cl)", "note": "The methods disagree on the spin of Zr(NH2): the quartet is lower in PBE0-D3(BJ) and r²SCAN-D4, by up to 0.06 eV. The relaxed Zr(NH2) is taken as the doublet in every method. The singlet of ZrCl(NH2) lies too close to its triplet to be sure of its spin. Its own record has more doubts.", "ωB97M-V": 1.54, "PBE0-D3(BJ)": 1.83, "r²SCAN-D4": 1.84, "B2GP-PLYP-D3(BJ)": 1.72, "CCSD(T)": 1.51}, {"member": "e⁻ + Zr(NH2)2 → Zr(NH2) + NH2⁻ (X = NH2, amido)", "note": "The methods disagree on the spin of Zr(NH2)2: the triplet is lower in PBE0-D3(BJ) and r²SCAN-D4, by up to 0.05 eV. The relaxed Zr(NH2)2 is taken as the singlet in every method. The methods disagree on the spin of Zr(NH2): the quartet is lower in PBE0-D3(BJ) and r²SCAN-D4, by up to 0.06 eV. The relaxed Zr(NH2) is taken as the doublet in every method. Its own record has more doubts.", "ωB97M-V": 3.57, "PBE0-D3(BJ)": 3.78, "r²SCAN-D4": 3.74, "B2GP-PLYP-D3(BJ)": 3.62, "CCSD(T)": 3.47}, {"member": "e⁻ + Zr(NH2)(NMe2) → Zr(NH2) + NMe2⁻ (X = NMe2, dimethylamido)", "note": "The methods disagree on the spin of Zr(NH2)(NMe2): the triplet is lower in PBE0-D3(BJ) and r²SCAN-D4, by up to 0.04 eV. The relaxed Zr(NH2)(NMe2) is taken as the singlet in every method. The methods disagree on the spin of Zr(NH2): the quartet is lower in PBE0-D3(BJ) and r²SCAN-D4, by up to 0.06 eV. The relaxed Zr(NH2) is taken as the doublet in every method. Its own record has more doubts.", "ωB97M-V": 3.24, "PBE0-D3(BJ)": 3.43, "r²SCAN-D4": 3.38, "B2GP-PLYP-D3(BJ)": 3.4, "CCSD(T)": 3.29}], "agreement": {"margin": 0.05, "all methods": {"on_each_member's_sign": {"agree": 5, "disagree": 0}, "on_each_pair's_order": {"agree": 9, "disagree": 1}}, "PBE0-D3(BJ) against ωB97M-V": {"on_each_member's_sign": {"agree": 5, "disagree": 0}, "on_each_pair's_order": {"agree": 9, "disagree": 0, "too_close_to_tell": 1}, "mean_difference": 0.242, "mean_absolute_difference_as_percent_of_the_mean_size": 8.5, "mean_absolute_difference_in_changes_between_members_as_percent_of_their_mean_size": 5.6}, "r²SCAN-D4 against ωB97M-V": {"on_each_member's_sign": {"agree": 5, "disagree": 0}, "on_each_pair's_order": {"agree": 9, "disagree": 0, "too_close_to_tell": 1}, "mean_difference": 0.23, "mean_absolute_difference_as_percent_of_the_mean_size": 8.1, "mean_absolute_difference_in_changes_between_members_as_percent_of_their_mean_size": 11.0}, "B2GP-PLYP-D3(BJ) against ωB97M-V": {"on_each_member's_sign": {"agree": 5, "disagree": 0}, "on_each_pair's_order": {"agree": 9, "disagree": 0, "too_close_to_tell": 1}, "mean_difference": 0.132, "mean_absolute_difference_as_percent_of_the_mean_size": 4.6, "mean_absolute_difference_in_changes_between_members_as_percent_of_their_mean_size": 8.8}, "CCSD(T) against ωB97M-V": {"on_each_member's_sign": {"agree": 5, "disagree": 0}, "on_each_pair's_order": {"agree": 9, "disagree": 0, "too_close_to_tell": 1}, "mean_difference": -0.02, "mean_absolute_difference_as_percent_of_the_mean_size": 1.8, "mean_absolute_difference_in_changes_between_members_as_percent_of_their_mean_size": 8.2}}}, {"quantity": "the threshold at 0 K of dissociative ionisation, in eV", "methods_and_checks": ["A threshold is the least energy that an electron has to bring for the parts at rest, with no barrier or resonance calculated, and a negative one means that the step gives out energy. Single points in PySCF, in a triple-zeta basis with diffuse functions (quadruple zeta for CCSD(T)), on ωB97X-D3(BJ) structures, with a shared spin–orbit shift and, unless the value is vertical, zero-point energy. A member may never have been made. Each ion has the lowest form that any start reached. Other isomers weren't searched for, and may lie lower. The check that follows covers only the members that are marked as within it. On 16 measured thresholds of dissociative ionisation (of halomethanes, three hydrides and three carbonyls), ωB97M-V is off by a mean of 0.25 eV (2.1%), which passes the limit of 3% that was set beforehand, as do its trends."], "members": [{"member": "e⁻ + ZrCp(NH2) → Zr(NH2)⁺ + Cp + 2 e⁻ (X = Cp)", "ωB97M-V": 10.51, "PBE0-D3(BJ)": 10.54, "r²SCAN-D4": 10.44, "B2GP-PLYP-D3(BJ)": 10.7, "CCSD(T)": 10.73}, {"member": "e⁻ + ZrF(NH2) → Zr(NH2)⁺ + F + 2 e⁻ (X = F)", "note": "The singlet of ZrF(NH2) lies too close to its triplet to be sure of its spin.", "ωB97M-V": 12.65, "PBE0-D3(BJ)": 12.61, "r²SCAN-D4": 12.74, "B2GP-PLYP-D3(BJ)": 12.68, "CCSD(T)": 12.77}, {"member": "e⁻ + ZrCl(NH2) → Zr(NH2)⁺ + Cl + 2 e⁻ (X = Cl)", "note": "The singlet of ZrCl(NH2) lies too close to its triplet to be sure of its spin.", "ωB97M-V": 11.2, "PBE0-D3(BJ)": 11.23, "r²SCAN-D4": 11.29, "B2GP-PLYP-D3(BJ)": 11.24, "CCSD(T)": 11.26}, {"member": "e⁻ + Zr(NH2)2 → Zr(NH2)⁺ + NH2 + 2 e⁻ (X = NH2, amido)", "note": "The methods disagree on the spin of Zr(NH2)2: the triplet is lower in PBE0-D3(BJ) and r²SCAN-D4, by up to 0.05 eV. The relaxed Zr(NH2)2 is taken as the singlet in every method. In ωB97M-V, Zr(NH2)2 is a mixture of spins (⟨S²⟩ is 0.58, against 0.00 for a pure singlet), and no energy is corrected for that.", "ωB97M-V": 10.31, "PBE0-D3(BJ)": 10.21, "r²SCAN-D4": 10.15, "B2GP-PLYP-D3(BJ)": 10.27, "CCSD(T)": 10.43}, {"member": "e⁻ + Zr(NH2)(NMe2) → Zr(NH2)⁺ + NMe2 + 2 e⁻ (X = NMe2, dimethylamido)", "note": "The methods disagree on the spin of Zr(NH2)(NMe2): the triplet is lower in PBE0-D3(BJ) and r²SCAN-D4, by up to 0.04 eV. The relaxed Zr(NH2)(NMe2) is taken as the singlet in every method. In ωB97M-V, Zr(NH2)(NMe2) is a mixture of spins (⟨S²⟩ is 0.56, against 0.00 for a pure singlet), and no energy is corrected for that.", "ωB97M-V": 9.78, "PBE0-D3(BJ)": 9.72, "r²SCAN-D4": 9.66, "B2GP-PLYP-D3(BJ)": 9.87, "CCSD(T)": 10.03}], "agreement": {"margin": 0.05, "all methods": {"on_each_member's_sign": {"agree": 5, "disagree": 0}, "on_each_pair's_order": {"agree": 10, "disagree": 0}}, "PBE0-D3(BJ) against ωB97M-V": {"on_each_member's_sign": {"agree": 5, "disagree": 0}, "on_each_pair's_order": {"agree": 10, "disagree": 0}, "mean_difference": -0.028, "mean_absolute_difference_as_percent_of_the_mean_size": 0.5, "mean_absolute_difference_in_changes_between_members_as_percent_of_their_mean_size": 5.3}, "r²SCAN-D4 against ωB97M-V": {"on_each_member's_sign": {"agree": 5, "disagree": 0}, "on_each_pair's_order": {"agree": 10, "disagree": 0}, "mean_difference": -0.034, "mean_absolute_difference_as_percent_of_the_mean_size": 1.0, "mean_absolute_difference_in_changes_between_members_as_percent_of_their_mean_size": 10.7}, "B2GP-PLYP-D3(BJ) against ωB97M-V": {"on_each_member's_sign": {"agree": 5, "disagree": 0}, "on_each_pair's_order": {"agree": 10, "disagree": 0}, "mean_difference": 0.062, "mean_absolute_difference_as_percent_of_the_mean_size": 0.7, "mean_absolute_difference_in_changes_between_members_as_percent_of_their_mean_size": 7.8}, "CCSD(T) against ωB97M-V": {"on_each_member's_sign": {"agree": 5, "disagree": 0}, "on_each_pair's_order": {"agree": 10, "disagree": 0}, "mean_difference": 0.154, "mean_absolute_difference_as_percent_of_the_mean_size": 1.4, "mean_absolute_difference_in_changes_between_members_as_percent_of_their_mean_size": 7.2}}}, {"quantity": "the threshold at 0 K of dissociative attachment, with the electron on what remains, in eV", "methods_and_checks": ["A threshold is the least energy that an electron has to bring for the parts at rest, with no barrier or resonance calculated, and a negative one means that the step gives out energy. Single points in PySCF, in a triple-zeta basis with diffuse functions (quadruple zeta for CCSD(T)), on ωB97X-D3(BJ) structures, with a shared spin–orbit shift and, unless the value is vertical, zero-point energy. A member may never have been made. Each ion has the lowest form that any start reached. Other isomers weren't searched for, and may lie lower. Thresholds of attachment aren't checked against measurements."], "members": [{"member": "e⁻ + ZrCp(NH2) → Zr(NH2)⁻ + Cp (X = Cp)", "note": "In the reference determinant of B2GP-PLYP-D3(BJ), Zr(NH2)⁻ is a mixture of spins (⟨S²⟩ is 2.16, against 2.00 for a pure triplet), which makes B2GP-PLYP-D3(BJ) less sure.", "ωB97M-V": 4.02, "PBE0-D3(BJ)": 4.08, "r²SCAN-D4": 3.98, "B2GP-PLYP-D3(BJ)": 4.3, "CCSD(T)": 4.05}, {"member": "e⁻ + ZrF(NH2) → Zr(NH2)⁻ + F (X = F)", "note": "The singlet of ZrF(NH2) lies too close to its triplet to be sure of its spin. In the reference determinant of B2GP-PLYP-D3(BJ), Zr(NH2)⁻ is a mixture of spins (⟨S²⟩ is 2.16, against 2.00 for a pure triplet), which makes B2GP-PLYP-D3(BJ) less sure.", "ωB97M-V": 6.16, "PBE0-D3(BJ)": 6.14, "r²SCAN-D4": 6.29, "B2GP-PLYP-D3(BJ)": 6.28, "CCSD(T)": 6.09}, {"member": "e⁻ + ZrCl(NH2) → Zr(NH2)⁻ + Cl (X = Cl)", "note": "The singlet of ZrCl(NH2) lies too close to its triplet to be sure of its spin. In the reference determinant of B2GP-PLYP-D3(BJ), Zr(NH2)⁻ is a mixture of spins (⟨S²⟩ is 2.16, against 2.00 for a pure triplet), which makes B2GP-PLYP-D3(BJ) less sure.", "ωB97M-V": 4.7, "PBE0-D3(BJ)": 4.77, "r²SCAN-D4": 4.83, "B2GP-PLYP-D3(BJ)": 4.84, "CCSD(T)": 4.58}, {"member": "e⁻ + Zr(NH2)2 → Zr(NH2)⁻ + NH2 (X = NH2, amido)", "note": "The methods disagree on the spin of Zr(NH2)2: the triplet is lower in PBE0-D3(BJ) and r²SCAN-D4, by up to 0.05 eV. The relaxed Zr(NH2)2 is taken as the singlet in every method. In ωB97M-V, Zr(NH2)2 is a mixture of spins (⟨S²⟩ is 0.58, against 0.00 for a pure singlet), and no energy is corrected for that. Its own record has more doubts.", "ωB97M-V": 3.81, "PBE0-D3(BJ)": 3.75, "r²SCAN-D4": 3.7, "B2GP-PLYP-D3(BJ)": 3.87, "CCSD(T)": 3.75}, {"member": "e⁻ + Zr(NH2)(NMe2) → Zr(NH2)⁻ + NMe2 (X = NMe2, dimethylamido)", "note": "The methods disagree on the spin of Zr(NH2)(NMe2): the triplet is lower in PBE0-D3(BJ) and r²SCAN-D4, by up to 0.04 eV. The relaxed Zr(NH2)(NMe2) is taken as the singlet in every method. In ωB97M-V, Zr(NH2)(NMe2) is a mixture of spins (⟨S²⟩ is 0.56, against 0.00 for a pure singlet), and no energy is corrected for that. Its own record has more doubts.", "ωB97M-V": 3.28, "PBE0-D3(BJ)": 3.25, "r²SCAN-D4": 3.2, "B2GP-PLYP-D3(BJ)": 3.47, "CCSD(T)": 3.35}], "agreement": {"margin": 0.05, "all methods": {"on_each_member's_sign": {"agree": 5, "disagree": 0}, "on_each_pair's_order": {"agree": 10, "disagree": 0}}, "PBE0-D3(BJ) against ωB97M-V": {"on_each_member's_sign": {"agree": 5, "disagree": 0}, "on_each_pair's_order": {"agree": 10, "disagree": 0}, "mean_difference": 0.004, "mean_absolute_difference_as_percent_of_the_mean_size": 1.1, "mean_absolute_difference_in_changes_between_members_as_percent_of_their_mean_size": 5.3}, "r²SCAN-D4 against ωB97M-V": {"on_each_member's_sign": {"agree": 5, "disagree": 0}, "on_each_pair's_order": {"agree": 10, "disagree": 0}, "mean_difference": 0.006, "mean_absolute_difference_as_percent_of_the_mean_size": 2.2, "mean_absolute_difference_in_changes_between_members_as_percent_of_their_mean_size": 10.4}, "B2GP-PLYP-D3(BJ) against ωB97M-V": {"on_each_member's_sign": {"agree": 5, "disagree": 0}, "on_each_pair's_order": {"agree": 10, "disagree": 0}, "mean_difference": 0.158, "mean_absolute_difference_as_percent_of_the_mean_size": 3.6, "mean_absolute_difference_in_changes_between_members_as_percent_of_their_mean_size": 7.7}, "CCSD(T) against ωB97M-V": {"on_each_member's_sign": {"agree": 5, "disagree": 0}, "on_each_pair's_order": {"agree": 10, "disagree": 0}, "mean_difference": -0.03, "mean_absolute_difference_as_percent_of_the_mean_size": 1.6, "mean_absolute_difference_in_changes_between_members_as_percent_of_their_mean_size": 7.2}}}]}